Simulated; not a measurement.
{"formula": "Cs2P3", "space_group": "Fddd", "property": "spin–orbit splittings at the band edges", "method": {"name": "r²SCAN with spin–orbit coupling", "program": "dft", "known_error": "In our tests on 11 semiconductors with no atom heavier than tellurium, r²SCAN's split-off energies were typically 5% under the measured ones (in Carrier and Wei, arXiv:cond-mat/0403409), while its gaps are usually too narrow, and its spin splittings have had only one test against measurement (Sakano et al., arXiv:1205.3005)."}, "notes": ["The bands, and so the gap, were made self-consistent with spin–orbit coupling, with no atom moved.", "The crystal has an inversion, which with time reversal keeps every level twofold, so no band's spins are split.", "Coordinates of k are in the reciprocal axes of the conventional cell.", "The remaining notes are on the crystal's structure and ground state.", "The gap in r²SCAN+rVV10 is typically 20 to 30% too narrow, by our tests."], "structure": {"origin_choice": 2, "cell": {"a": 8.71, "b": 16.038, "c": 20.124}, "sites": [["Cs", "16g", 0.125, 0.125, 0.253], ["Cs", "16g", 0.125, 0.125, 0.4829], ["P", "16f", 0.125, 0.4917, 0.125], ["P", "32h", 0.0898, 0.3079, 0.8767]], "relaxed_in": "r²SCAN+rVV10", "starting_structure": "a calculated one from the Open Quantum Materials Database"}, "values": {"r²SCAN_gap_without_the_coupling_eV": 1.43, "r²SCAN_gap_with_the_coupling_eV": 1.43, "valence_top_at": "near k = (0, 0.17, 0.67)", "conduction_bottom_at": "near k = (0.6, 0.02, 0.02)", "valence_spin_splitting_meV": 0, "valence_spin_splitting_coefficient_α_eV_Å": 0, "conduction_spin_splitting_meV": 0, "conduction_spin_splitting_coefficient_α_eV_Å": 0}, "ground_state": {"method": "r²SCAN+rVV10", "program": "dft", "energy_above_hull_meV_per_atom": 0, "magnetic_order": "none"}, "notes_on_the_results": {"notes": ["Without the coupling, neither edge is a threefold level that lies clear of the other bands, so no split-off energy is given."]}, "run_times": {"this_property": ["r²SCAN single point (20 atoms, 3×3×3 k-mesh): 18 s on 4 vCPUs (Intel Xeon).", "r²SCAN single point (20 atoms, 75 k-points): 14 s on 16 vCPUs (Intel Xeon).", "r²SCAN single point with band energies, 3 runs (20 atoms, 3×3×3 k-mesh): from 14 s (bands at 15 k-points) to 31 s (bands at 30 k-points) on 16 vCPUs (Intel Xeon), summing to 63 s.", "r²SCAN+SOC single point with band energies (20 atoms, 3×3×3 k-mesh, with a search for the band edges over many further k-points): 60 s on 16 vCPUs (Intel Xeon).", "Together these used 38 vCPU-minutes."]}}